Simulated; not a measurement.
{"step": "Mo((CH3)3CN)2(N(CH3)2)2(NH3)* → Mo((CH3)3CN)2(N(CH3)2)2* + NH3*", "face": "β-Mo₂N(001)", "about": "Part of a network of reactions for the thermal atomic layer deposition of Mo2N on itself. The slab was cut from the crystal at rev-vdW-DF2's lattice (a = 4.244, c = 7.987 Å), and is 10.3 Å thick, with its lowest 67% of atoms held and Mo and N outermost. In rev-vdW-DF2 it had the lowest surface energy of 12 endings with the film's own formula, of 8 low-index faces that aren't polar, each in its smallest cell. In rev-vdW-DF2's tests of this slab with Cl, CO and an adatom, a finer k-mesh than the energies' moved an energy of adsorption by up to 0.03 eV (1.3%), a wider cell (where the site was the same) by 0.01 eV (0.4%), and more held layers by 0.01 eV (0.6%), where the percentages are of those energies' mean size. In rev-vdW-DF2 3.5% of the bulk crystal's phonon modes are imaginary, down to 125i cm⁻¹, so it may distort, though this slab didn't. By that functional's static energies this ending would take up more N wherever the film is stable, so a lone fragment here binds to a face that would probably be partly covered. Vibrations are taken on a rigid slab, so by the reduced mass the stretch of a bond to one of its N, other than H's, can be a quarter or more too low. The film is taken to be this form of the crystal, though it may grow in another, or be amorphous.", "method": "Plane-wave PAW DFT in our DFT code. rev-vdW-DF2 made the structures and vibrations, from starts that learned potentials proposed, and r²SCAN+rVV10, optB88-vdW and RPBE are single points on those structures. optB88-vdW is close kin to rev-vdW-DF2, so their agreement shows little, and RPBE has no dispersion, so it binds large fragments too weakly. A star marks what is adsorbed. Each fragment is alone in its cell on a clean face, where a film that grows is crowded and rough. Energies are electronic, with no zero-point energy unless they say so. The slab is Mo108N54, with its lowest 108 atoms held, in a cell of 1.62 nm² by 32.5 Å, with a dipole correction. Its k-mesh is 2×2 shifted for structures and 2×2 shifted for energies, which are extrapolated from a Gaussian smearing of 0.2 eV. Each energy had a search for lower electronic states. rev-vdW-DF2's also tested for a magnet, and the other methods have spin only where it found one. Wavenumbers are with the slab held still, so by the reduced mass the stretch of a bond to one of its atoms is too low, by up to about half where that atom is much the lighter. Reactants and products are each at their lowest found, and apart, from runs that aren't among those timed here. For a metal complex that any cycle doses, a whole silane, H2, O2, O3 and N2O, that is only among the forms in which it lands from the gas. Atoms count as bonded within 1.22 times the sum of their covalent radii plus 0.1 Å, and hollows of different stacking aren't told apart.", "search": "The learned potential PET-MAD began 18 scans and 40 guesses with the bonds half made, and refined the lowest, which it also tried at 24 other places. Another learned potential climbed from 32 copies of the lowest tops. DFT tried 2 of the lowest paths, and a lower one may exist. Moves between sites and conformers are taken to be faster than the step. One calculator jumped between all these structures, which is the likely cause of any warning on its trajectory's energy.", "known_errors": ["Against 15 barriers of small molecules on Ru, Rh, Ir and NiAl, derived from measurements (three are those of functionals that match molecular beams, one of them RPBE), the mean absolute error was 0.41 eV (46% of the mean size) in rev-vdW-DF2, 0.50 (55%) in r²SCAN+rVV10, 0.35 (39%) in optB88-vdW and 0.16 (18%) in RPBE. On average rev-vdW-DF2 put the 7 from the gas 0.56 eV (77%) too low, the 5 splittings on the surface 0.29 eV (31%) too low and the 3 recombinations 0.28 eV (22%) too high. In rev-vdW-DF2, 29 differences between them of over 0.2 eV (0.87 on average) were 58% off, and 86% had the right sign. So rev-vdW-DF2 missed our pass mark (0.2 eV and 25%, with differences under 50% off and 85% right in sign). RPBE met it. Trends between faces are barely tested. No measured case had a halogen, a precursor or a large ligand, or was on Mo or a silicide.", "In all 26 whole reactions that were checked against tabulated enthalpies (of metal halides, carbonyls and RuO₄), all four methods put the way from the gaseous precursor to the film too far uphill, by a mean 1.6 to 1.9 eV a molecule (47% to 57% of the mean size). Their spread doesn't show this error, and how it's shared among the steps is unknown.", "A random 162 steps were searched again on PET-MAD alone, about three times as hard and from another seed. In rev-vdW-DF2 its top was over 0.1 eV lower (about 14% of a typical barrier) in 24, and that much higher in 11. Only 10 of the lower ones were converged saddles that lead to the products, and those were at most 0.5 eV lower.", "As a test of the program alone, VASP made r²SCAN+rVV10 single points on the same structures for 1099 steps of smaller fragments without spin. Its barriers differed from our DFT code's by a mean 0.004 eV (0.6% of their mean size), and by at most 0.03."], "outcome": "The top is a saddle that was converged on DFT's forces, with a negative curvature along its mode. DFT relaxations from its two sides gave the structures before and after it. Those could stop at 0.05 eV/Å, so either may be a shelf and no true minimum.", "top_above_the_reactants_eV": {"rev-vdW-DF2": 0.51, "r²SCAN+rVV10": 0.55, "optB88-vdW": 0.45, "RPBE": 0.13, "range": "0.42 eV, 102% of their mean size (0.10 eV without RPBE)"}, "reaction_energy_eV": {"rev-vdW-DF2": -0.89, "r²SCAN+rVV10": -0.84, "optB88-vdW": -0.92, "RPBE": -1.16, "range": "0.32 eV, 34% of their mean size (0.08 eV without RPBE)", "signs": "agree"}, "rates": {"about": "By transition-state theory, at kT/h over the highest in free energy of the top and the two sides, with no tunnelling, diffusion or count of equivalent paths. Where two fragments meet, a constant is per site, and is to be multiplied by both coverages. The adsorbate's atoms vibrate harmonically on a rigid slab, with imaginary modes and those under 50 cm⁻¹ raised to that, which understates the entropy of what is loosely bound.", "°C": [200, 300, 400], "forward": {"rev-vdW-DF2_zero_point_change_to_the_top_eV": -0.08, "rev-vdW-DF2_prefactor_over_the_top_at_300_°C_per_s": "9.1e+13", "log10_rate_constant_per_s": {"rev-vdW-DF2": [9.2, 10.1, 10.8], "r²SCAN+rVV10": [8.7, 9.8, 10.5], "optB88-vdW": [9.9, 10.7, 11.3], "RPBE": [13.0, 13.1, 13.1], "range": [4.3, 3.3, 2.6], "range_without_RPBE": [1.2, 0.9, 0.8]}}, "backward": {"rev-vdW-DF2_zero_point_change_to_the_top_eV": -0.05, "rev-vdW-DF2_prefactor_over_the_top_at_300_°C_per_s": "1.4e+12", "log10_rate_constant_per_s": {"rev-vdW-DF2": [-2.3, 0.3, 2.1], "r²SCAN+rVV10": [-2.2, 0.4, 2.2], "optB88-vdW": [-1.9, 0.6, 2.4], "RPBE": [-1.3, 0.9, 2.4], "range": [1.0, 0.6, 0.3], "range_without_RPBE": [0.4, 0.3, 0.3]}}}, "in_rev-vdW-DF2": {"apart": {"Mo((CH3)3CN)2(N(CH3)2)2(NH3)*": "Mo to 4 Mo; N to 1 Mo (×4); H to 1 Mo", "Mo((CH3)3CN)2(N(CH3)2)2*": "Mo to 4 Mo; N to 1 Mo (×4)", "NH3*": "N to 1 Mo"}, "along_the_path": {"before": {"eV_against_the_top_on_the_structures_mesh": -0.51, "parting_Mo1–N48_Å": 2.26, "bonded": "Mo to 4 Mo; H to 1 Mo (×2); N to 1 Mo (×4)"}, "top": {"eV_against_the_top_on_the_structures_mesh": 0.0, "parting_Mo1–N48_Å": 3.44, "bonded": "Mo to 4 Mo; N to 1 Mo (×4)"}, "after": {"eV_against_the_top_on_the_structures_mesh": -0.23, "parting_Mo1–N48_Å": 5.0, "bonded": "Mo to 4 Mo; N to 1 Mo (×4)"}}, "at_the_top": {"bonds_to_the_slab_Å": {"Mo1–Mo(s)": [2.83, 2.83, 2.85, 2.86], "N15–Mo(s)": [2.06], "N29–Mo(s)": [2.06], "N34–Mo(s)": [2.16], "N43–Mo(s)": [2.16]}, "own_bonds_Å": {"C2–C6": 1.55, "C6–C7": 1.54, "C6–C11": 1.55, "Mo1–N15": 2.02, "C6–N15": 1.49, "C16–C20": 1.55, "C20–C21": 1.55, "C20–C25": 1.56, "Mo1–N29": 2.0, "C20–N29": 1.49, "Mo1–N34": 2.27, "C30–N34": 1.46, "N34–C35": 1.47, "Mo1–N43": 2.26, "C39–N43": 1.46, "N43–C44": 1.46}, "bader_charge_e": -1.42, "bader_charges_e": {"Mo1": 1.34, "C2": 0.02, "C6": 0.36, "C7": 0.03, "C11": -0.03, "N15": -1.11, "C16": -0.05, "C20": 0.36, "C21": 0.02, "C25": 0.01, "N29": -1.1, "C30": 0.31, "N34": -1.09, "C35": 0.31, "C39": 0.31, "N43": -1.09, "C44": 0.32, "N48": -0.99}, "work_function_eV": {"clean": 4.16, "with_it": 2.84}, "d_band_centre_of_the_bonded_atoms_when_clean_eV": -0.31, "largest_move_of_a_slab_atom_Å": 0.24, "wavenumbers_cm-1": "92i 57 72 78 86 91 101 127 130 140 148 161 165 170 174 190 198 204 211 221 226 232 239 252 259 261 266 272 280 284 289 294 297 303 305 310 322 344 356 365 373 388 399 406 415 438 443 508 514 517 521 523 528 544 567 760 767 864 872 874 892 899 908 926 928 936 949 971 976 1002 1004 1009 1010 1049 1049 1061 1099 1109 1121 1122 1124 1128 1156 1164 1171 1178 1188 1189 1277 1283 1299 1322 1345 1349 1352 1356 1369 1377 1383 1397 1402 1405 1412 1418 1420 1421 1422 1428 1431 1433 1434 1440 1451 1452 1456 1462 1473 1475 1608 1609 2715 2720 2753 2757 2764 2781 2838 2847 2860 2867 2879 2896 2909 2939 2943 2955 2960 2964 2973 3003 3016 3020 3032 3056 3056 3059 3140 3143 3155 3157 3355 3471 3480", "structure_Å": "Mo1 0.00 0.00 1.82; C2 4.02 -1.16 2.97; H3 4.94 -0.94 3.53; H4 3.52 -2.00 3.45; H5 4.35 -1.45 1.95; C6 3.14 0.12 2.90; C7 2.62 0.35 4.33; H8 2.13 1.33 4.41; H9 1.89 -0.43 4.59; H10 3.45 0.32 5.05; C11 4.13 1.25 2.55; H12 4.91 1.36 3.32; H13 4.68 0.95 1.62; H14 3.67 2.24 2.43; N15 2.01 0.04 1.94; C16 -4.20 -1.28 2.37; H17 -3.81 -2.27 2.05; H18 -4.96 -1.49 3.14; H19 -4.71 -0.74 1.54; C20 -3.09 -0.35 2.92; C21 -3.82 0.97 3.26; H22 -3.18 1.66 3.83; H23 -4.15 1.49 2.34; H24 -4.72 0.76 3.86; C25 -2.59 -0.97 4.26; H26 -1.50 -0.87 4.35; H27 -2.84 -2.04 4.32; H28 -3.06 -0.48 5.12; N29 -1.99 -0.13 1.95; C30 1.24 -2.89 2.56; H31 1.27 -3.98 2.30; H32 1.22 -2.83 3.67; H33 2.14 -2.42 2.18; N34 0.05 -2.26 1.98; C35 -1.07 -3.05 2.49; H36 -1.03 -4.08 2.07; H37 -1.03 -3.15 3.59; H38 -2.02 -2.59 2.20; C39 1.07 2.99 2.50; H40 2.00 2.52 2.20; H41 1.06 4.05 2.13; H42 1.03 3.06 3.61; N43 -0.07 2.25 1.96; C44 -1.26 2.94 2.47; H45 -1.30 3.99 2.08; H46 -1.23 3.03 3.57; H47 -2.17 2.41 2.18; N48 -0.37 1.05 5.08; H49 -1.35 1.29 5.24; H50 0.17 1.90 5.26; H51 -0.11 0.38 5.81; Mo(s) 2.08 0.00 -0.11; Mo(s) -2.07 -0.05 -0.11; Mo(s) 0.06 -2.05 -0.17; Mo(s) -0.04 2.00 -0.18"}}, "notes": ["Whatever has over nine atoms other than H is in a wider cell than the rest. Each energy is taken against its own cell's clean slab."], "doubts": ["Some of these results are doubtful; see the notes after them."], "notes_on_the_results": {"doubts": ["Mo((CH3)3CN)2(N(CH3)2)2(NH3)* had the program's warning on its electronic state: density in vacuum.", "NH3* had the program's warning on its electronic state: density in vacuum."]}, "run_times": ["a search for a fragment's poses with the learned potential PET-MAD (213 atoms): 3,154 s on 16 vCPUs (Intel Xeon).", "a search for a step's saddles with the learned potential PET-MAD (213 atoms): 4,506 s on 16 vCPUs (Intel Xeon).", "rev-vdW-DF2 search for a saddle and its ends in our DFT code, with the learned potential PET-MAD choosing the steps, 2 runs (213 atoms): 3,096 to 7,275 s each on 16 vCPUs (Intel Xeon).", "rev-vdW-DF2 relaxation of a slab in our DFT code (162 atoms): 446 s on 16 vCPUs (Intel Xeon).", "rev-vdW-DF2 single point on a slab in our DFT code, with a search for lower electronic states, 3 runs (162 to 213 atoms): 309 to 2,499 s each on 16 vCPUs (AMD EPYC, Intel Xeon).", "r²SCAN+rVV10 single point on a slab in our DFT code, with a search for lower electronic states, 2 runs (162 to 213 atoms): 472 to 1,123 s each on 16 vCPUs (Intel Xeon).", "optB88-vdW single point on a slab in our DFT code, with a search for lower electronic states, 2 runs (162 to 213 atoms): 107 to 150 s each on 16 vCPUs (AMD EPYC, Intel Xeon).", "RPBE single point on a slab in our DFT code, with a search for lower electronic states, 2 runs (162 to 213 atoms): 103 to 194 s each on 16 vCPUs (Intel Xeon).", "searches for saddles and their ends with a learned potential, and not DFT (213 atoms): 49 s on one shared H100.", "rev-vdW-DF2 force constants of an adsorbate by finite differences in our DFT code, 9 runs (213 atoms): 2,186 to 5,992 s each on 16 vCPUs (AMD EPYC, Intel Xeon)."]}